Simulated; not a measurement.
{"formula": "CeAcN2I", "space_group": "P2_1/m", "property": "spin–orbit splittings at the band edges", "method": {"name": "r²SCAN with spin–orbit coupling", "program": "dft", "known_error": "In our tests on 11 semiconductors with no atom heavier than tellurium, r²SCAN's split-off energies were typically 5% under the measured ones (in Carrier and Wei, arXiv:cond-mat/0403409), while its gaps are usually too narrow, and its spin splittings have had only one test against measurement (Sakano et al., arXiv:1205.3005)."}, "notes": ["The bands, and so the gap, were made self-consistent with spin–orbit coupling, with no atom moved.", "The crystal has an inversion, which with time reversal keeps every level twofold, so no band's spins are split.", "Coordinates of k are in the reciprocal axes of the conventional cell.", "The remaining notes are on the crystal's structure and ground state.", "The gap in r²SCAN+rVV10 is typically 20 to 30% too narrow, by our tests."], "structure": {"cell": {"a": 7.55, "b": 4.295, "c": 8.307, "beta": 106.72}, "sites": [["Ce", "2e", 0.1305, 0.25, 0.4072], ["Ac", "2e", 0.169, 0.25, 0.9221], ["N", "2e", 0.9874, 0.25, 0.6075], ["N", "2e", 0.9971, 0.25, 0.1406], ["I", "2e", 0.5438, 0.25, 0.7401]], "relaxed_in": "r²SCAN+rVV10", "starting_structure": "a calculated one from the Alexandria database"}, "values": {"r²SCAN_gap_without_the_coupling_eV": 1.49, "r²SCAN_gap_with_the_coupling_eV": 1.4, "valence_top_at": "near k = (0, 0.33, 0.5)", "conduction_bottom_at": "Γ", "valence_spin_splitting_meV": 0, "valence_spin_splitting_coefficient_α_eV_Å": 0, "conduction_spin_splitting_meV": 0, "conduction_spin_splitting_coefficient_α_eV_Å": 0}, "ground_state": {"method": "r²SCAN+rVV10", "program": "dft", "energy_above_hull_meV_per_atom": 0, "magnetic_order": "none"}, "notes_on_the_results": {"notes": ["Without the coupling, neither edge is a threefold level that lies clear of the other bands, so no split-off energy is given."]}, "run_times": {"this_property": ["r²SCAN single point, 2 runs (10 atoms): 36 s (36 k-points) and 80 s (144 k-points) on 4 vCPUs (Intel Xeon).", "r²SCAN single point with band energies (10 atoms, 36 k-points, bands at 101 k-points): 16 s on 16 vCPUs (Intel Xeon).", "r²SCAN single point with band energies, 3 runs (10 atoms, 36 k-points): from 26 s (bands at 15 k-points) to 41 s (bands at 44 k-points) on 4 vCPUs (Intel Xeon), summing to 96 s.", "r²SCAN+SOC single point with band energies (10 atoms, 36 k-points, with a search for the band edges over many further k-points): 5.9 min on 16 vCPUs (Intel Xeon).", "Together these used 1.9 vCPU-hours."]}}